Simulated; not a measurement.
{"formula": "PtS2", "space_group": "R-3m", "property": "lattice thermal conductivity", "of": {"temperature_K": 300}, "method": {"name": "the phonons' Boltzmann equation with three-phonon, four-phonon and isotope scattering, and wave-like tunnelling between branches, on forces from r²SCAN+rVV10", "program": "The DFT code, phono3py 4.13 and FourPhonon 1.3, with our own scripts for the force constants", "known_error": "In our test of r²SCAN+rVV10 near 300 K on 14 crystals of layers or chains, and none of molecules, it was typically a factor of 1.4 from the measured value, and mostly too high."}, "notes": ["The conductivity is a mean over directions, for the perfect lattice as it is at 0 K, whether or not that survives to this temperature.", "The force constants were fitted to the forces in 96 randomly displaced supercells, with Born charges found by perturbation theory with r²SCAN.", "Across weak bonds the value is the least sure: in three layered crystals, other random supercells moved it by 11 to 24%, and the ratio of the best direction to the worst by up to 37%.", "The strongest bonds set the cubic forces' share, which says little of a loosely held atom.", "The carriers' medians are weighted by the heat that each mode carries, and that of the free path needn't be the product of the other two. These medians follow whichever modes still carry the heat, so more scattering can raise them.", "The carriers' speed along a direction is only its part that way, and the figures that name no direction are of the mean.", "Branches are counted from the lowest at each wavevector.", "The phonons' mesh has 5,415 wavevectors, and a listed mode's share of the heat is that of all its equivalent wavevectors together. The modes nearest Γ also stand for the longer waves that the mesh misses, so their shares, and those of the lowest frequencies, depend on the mesh.", "The grains' walls are taken to scatter every phonon. The values by axis within one grain include tunnelling.", "Wavevectors q are in the reciprocal axes of the conventional cell.", "The values leave out spin–orbit coupling.", "The remaining notes are on the crystal's structure and ground state.", "The gap in r²SCAN+rVV10 is typically 20 to 30% too narrow, by our tests."], "caution": "Some of these results are doubtful; see the notes after them.", "values": {"conductivity_W_per_m_K": 110, "conductivity_by_axis_W_per_m_K": {"a": 160, "b": 160, "c": 2.9}, "isotopically_pure_conductivity_W_per_m_K": 110, "conductivity_in_100_nm_grains_W_per_m_K": 29, "conductivity_by_axis_within_one_100_nm_grain_W_per_m_K": {"a": 42, "b": 42, "c": 1.1}, "frequency_below_which_heat_is_carried_in_100_nm_grains_cm-1": {"50%": 96, "90%": 155}, "percent_of_heat_by_the_lowest_three_branches_in_100_nm_grains": 98, "lattice_thermal_diffusivity_mm2_per_s": 60, "isochoric_heat_capacity_MJ_per_m3_K": 1.83, "heat_carriers": {"median_free_path_nm": 370, "median_speed_km_per_s": 3.1, "median_lifetime_ps": 76, "percent_of_heat_capacity_that_carries_half_the_heat": 3.8}, "heat_carriers_along_the_best_direction": {"median_speed_km_per_s": 2.8, "median_lifetime_ps": 76, "percent_of_heat_capacity_that_carries_half_the_heat": 2.6}, "heat_carriers_along_the_worst_direction": {"median_speed_km_per_s": 1.0, "median_lifetime_ps": 84, "percent_of_heat_capacity_that_carries_half_the_heat": 0.26}, "frequency_below_which_heat_is_carried_cm-1": {"50%": 82, "90%": 135}, "percent_of_heat_by_frequency_cm-1": {"0 to 20": 3, "20 to 40": 11, "40 to 60": 14, "60 to 80": 16, "80 to 100": 27, "100 to 120": 14, "120 to 140": 7, "140 to 160": 5, "over 160": 3}, "percent_of_heat_by_branch": {"1": 18, "2": 40, "3": 41, "4": 0, "5": 0, "6": 0, "7 to 9": 0}, "modes_that_carry_the_most_heat": [{"branch": 3, "at": "q = (1/19, 0, 0)", "equivalent_wavevectors": 6, "frequency_cm-1": 29, "speed_km_per_s": 5.0, "lifetime_ps": 430, "percent_of_heat": 2.0}, {"branch": 3, "at": "q = (0, 1/19, 1/5)", "equivalent_wavevectors": 6, "frequency_cm-1": 29, "speed_km_per_s": 4.9, "lifetime_ps": 360, "percent_of_heat": 1.4}, {"branch": 3, "at": "q = (1/19, 1/19, 1/5)", "equivalent_wavevectors": 12, "frequency_cm-1": 50, "speed_km_per_s": 4.9, "lifetime_ps": 220, "percent_of_heat": 1.3}, {"branch": 3, "at": "q = (1/19, 0, 1/5)", "equivalent_wavevectors": 6, "frequency_cm-1": 29, "speed_km_per_s": 4.9, "lifetime_ps": 320, "percent_of_heat": 1.2}, {"branch": 2, "at": "q = (1/19, 0, 0)", "equivalent_wavevectors": 6, "frequency_cm-1": 17, "speed_km_per_s": 3.0, "lifetime_ps": 520, "percent_of_heat": 0.9}, {"branch": 3, "at": "q = (1/19, 1/19, 2/5)", "equivalent_wavevectors": 12, "frequency_cm-1": 50, "speed_km_per_s": 4.8, "lifetime_ps": 160, "percent_of_heat": 0.8}, {"branch": 3, "at": "q = (1/19, 1/19, 0)", "equivalent_wavevectors": 6, "frequency_cm-1": 50, "speed_km_per_s": 4.9, "lifetime_ps": 240, "percent_of_heat": 0.8}, {"branch": 2, "at": "q = (1/19, 0, 1/5)", "equivalent_wavevectors": 6, "frequency_cm-1": 18, "speed_km_per_s": 2.9, "lifetime_ps": 400, "percent_of_heat": 0.5}], "heat_capacity_weighted_anharmonic_linewidth_percent_of_frequency": 0.23, "cubic_forces_at_classical_thermal_displacements_percent_of_harmonic": 13, "four_phonon_percent_of_heat_carrying_phonons_scattering": 6, "tunnelling_percent_of_conductivity": 0}, "measured": ["Measured on PtS2 (P-3m1): thermal conductivity 85.6 W/(m K) (film, 4 nm, in the basal plane, 295 K, optothermal Raman)."], "structure": {"cell": {"a": 3.529, "c": 16.569}, "sites": [["Pt", "3a", 0, 0, 0], ["S", "6c", 0, 0, 0.2583]], "relaxed_in": "r²SCAN+rVV10", "starting_structure": "a calculated one from the Open Quantum Materials Database"}, "ground_state": {"method": "r²SCAN+rVV10", "program": "dft", "energy_above_hull_meV_per_atom": 9, "magnetic_order": "none"}, "notes_on_the_results": {"notes": ["The conductivity would be 13% higher without four-phonon scattering, and 27% lower in the relaxation-time approximation.", "Our own correction for the longest sound waves, which phono3py's mesh samples poorly, gives 3% of the conductivity.", "By the fitted force constants, the lowest optical mode at Γ is 300 cm⁻¹, moving the atoms mostly perpendicular to c, with 100% of its kinetic energy on S; and the lowest mode of the waves that double the cell, at q = (0, 0, 3/2), is 21 cm⁻¹, moving the atoms mostly perpendicular to c, with 76% of its kinetic energy on Pt and 24% on S. Under 40 cm⁻¹ the fit can be off by tens of cm⁻¹, and can hide a weak instability. A mode can be low because its atoms are heavy, so these shares needn't show which atom is held most loosely.", "A separate calculation of its harmonic spectrum, by frozen waves, found no imaginary mode at its own wavevectors.", "The remaining notes are on the crystal's structure and ground state.", "The crystal lies 9 meV per atom above another structure of this formula, a measured one (COD 1541044) in space group P-3m1."]}, "run_times": {"this_property": ["Drawing of randomly displaced supercells: 1 s on 4 vCPUs (AMD EPYC).", "r²SCAN+rVV10 single point, 50 runs: from 7 s (24 atoms, 18 k-points) to 18 s (30 atoms, 32 k-points) on 16 vCPUs, summing to 8.3 min.", "r²SCAN+rVV10 single point, 50 runs: from 8 s (18 atoms, 15 k-points) to 20 s (21 atoms, 15 k-points) on 4 vCPUs (AMD EPYC), summing to 11 min.", "r²SCAN DFPT permittivity and Born charges with their ground state (3 atoms, 392 k-points, further k-points of its own for the field's response): 21 s on 4 vCPUs (AMD EPYC).", "phono3py and FourPhonon, phonon Boltzmann transport with three-phonon scattering and randomly sampled four-phonon processes, after a fit of force constants to given forces (3 atoms, 5,415 three-phonon q-points): 3.8 min on 16 vCPUs (Intel Xeon).", "Together these used 4.0 vCPU-hours."]}}